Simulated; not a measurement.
{"formula": "Li4Am(BO3)2", "space_group": "P4_2/mnm", "property": "magnetic ground state among collinear orders", "method": {"name": "r²SCAN", "program": "dft", "known_error": "On compounds of Ce, Yb and the actinides in our tests, it told rightly whether a magnet has a net moment or is an antiferromagnet in 29 of 41, and gave moments to 30 of 43 that have no magnetic order."}, "notes": ["The moments are spins alone, and a site's is that within a sphere whose radius is about 0.4 of its atom's shortest bond.", "The values with spin–orbit coupling rest on a further run, with no atom moved and the spins started along c. All the others leave it out.", "Nearly all the compounds of Am from which the hull is built are copies of like elements' compounds, so a missing competing phase is likelier than usual.", "A partly filled 5f shell has several states in r²SCAN, and a calculation can end in one that is up to 0.1 eV per atom above the lowest, with another gap and another ranking of the magnetic orders. In our tests against measurement, r²SCAN bound trivalent americium too weakly, by about 0.8 eV for each Am atom, and tetravalent by 0.4. So it can make americium divalent where it really isn't.", "The moments on americium are the spins alone, without the orbital moment. In trivalent americium, the usual kind, the orbital moment cancels the spin, so americium may really have no moment.", "r²SCAN puts the filled 5f levels of americium too high and the empty ones too low, so the real gap may be much wider than r²SCAN's, as it was by 1.5 to 2 eV in our tests of three dioxides.", "With spin–orbit coupling a gap in r²SCAN is usually too narrow, so it needn't be nearer the real one than the gap without."], "caution": "Some of these results are doubtful; see the notes after them.", "values": {"magnetic_order": "ferromagnetic", "kind_of_order_is_decided_in_this_method": false, "net_moment_μB_per_formula_unit": 7.0, "magnetisation_T": 0.59, "site_moments_μB": {"Am": 6.14}, "with_spin_orbit": {"sizes_of_spin_moments_μB": {"Am": 5.96}, "net_spin_moment_μB_per_formula_unit": 6.86}, "without_it_on_the_same_k_points": {"sizes_of_spin_moments_μB": {"Am": 6.14}, "net_spin_moment_μB_per_formula_unit": 7.0}}, "structure": {"cell": {"a": 9.026, "c": 3.384}, "sites": [["Li", "8i", 0.1925, 0.4974, 0], ["Am", "2a", 0, 0, 0], ["B", "4f", 0.2481, 0.2481, 0], ["O", "4f", 0.3564, 0.3564, 0], ["O", "8i", 0.1014, 0.2911, 0]], "relaxed_in": "r²SCAN", "starting_structure": "a guess, made by putting other elements into another crystal's structure, with its cell estimated from like compounds, by learned potentials and a fit to DFT's volumes"}, "ground_state": {"method": "r²SCAN", "program": "dft", "energy_above_hull_meV_per_atom": 30}, "notes_on_the_results": {"notes": ["By their coarse meshes of k-points, the list's energies can be several meV off.", "The crystal's relaxation began in space group Pnnm with 26 atoms in the primitive cell, and ended within 0.03 Å of the higher symmetry of space group P4_2/mnm.", "The magnetic order is undecided, since the lowest states are too close to rank with confidence. One of them has opposed spins and no net moment, and the values are for another.", "This is the lowest state found from nine collinear starts. The list's distances and energies, per Am, are from rougher runs with fewer k-points, on the structure relaxed from parallel spins. With the two compared states relaxed and with the full k-points, the best other state lies 0.6 meV per Am higher."]}}